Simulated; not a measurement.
{"capacitor": "A film of polar (Pca2₁) Hf₀.₅Zr₀.₅O₂ (001), 8 cation planes thick, at the polar bulk's lattice, between B-ended ZrB₂(0001) electrodes", "model": "It's a periodic stack at 0 K, which starts as one domain with abrupt, coherent interfaces, though the search may move their outermost anions. One slab of the electrode joins the film's top to the next image's bottom, which shorts the capacitor. The cell's area is 79.2 Å², each plane has 6 of the film's cations, and the electrodes are strained onto it. The alloy is one ordered arrangement, with the same composition in every layer, so its gap can differ from a random alloy's. Unless a change is named, the film starts stoichiometric, with each face ending in half of a plane of O, one for each outermost cation. Polarisation is counted from the cubic fluorite's, with every O kept between its two planes of cations.", "method": "Plane-wave PAW DFT in VASP 6.6.1 at 520 eV, with 2 irreducible k-points, Gaussian smearing of 0.15 eV and no spin. For each face the learned potential PET-MAD proposed structures, from a basin-hopping search of the registry and the outermost atoms' places, at one orientation of the electrode. Where it found several low ones, they were ranked by three DFT steps each, in a film of 6 cation planes whose middle was held as in the bulk. The whole stack's atoms and its third cell vector were then relaxed in r²SCAN+rVV10, with PET-MAD proposing the steps. Every other method is a single point on that structure. A barrier is the distance from the Fermi level to the film's band edge, extrapolated to its outermost cations along the straight line of the electrostatic potential at its middle's atoms, whose slope is the field. In a polar (001) fluorite that line is fitted with a tail from each face, which falls to 31% a plane, so its field is the one that the middle would have without the faces' distortions. r²SCAN+rVV10's edges are those of a crystal that repeats the film's middle, on a Γ-centred mesh and without spin–orbit coupling. Each other method's edges are those, moved by its difference from r²SCAN+rVV10 in the bulk. r²SCAN+rVV10, PBEsol, LDA and RPBE, whose gaps are too small, are each self-consistent in the whole stack, as is TASK, whose gap is wider. The values with HSE06's edges keep r²SCAN+rVV10's potential and Fermi level in the stack. The polarisation is the Berry phase of the crystal that repeats the middle, and the displacement field adds the electrons' response to the film's field, by PBEsol's optical permittivity. A layer's offset is null where it lacks a fifth or more of the bulk's anions. A contact is a pair within 1.2 times the sum of its covalent radii, and isn't a bond where anions lie between two metals.", "known_errors": "These ideal interfaces miss our marks against measured ones, which are rough, oxidised and full of defects. Our 52 barriers with HSE06's edges are a mean of 0.6 eV (28%) off, counting three that we couldn't calculate as wholly wrong, and their changes between electrodes 0.47 eV (94%), with 71% of signs right. In GaN the Fermi level always came out too near the valence band, by up to 1.2 eV. In our own tests, HSE06 in the whole stack differed from its edges alone by a mean of 0.15 eV, and by up to 0.7 (25%). An electrode twice as thick moved two stacks' barriers by up to 0.07 eV (3%), and Quantum ESPRESSO matched VASP's PBEsol barriers to a mean of 0.01 eV (under 1%). The barriers' changes on switching also miss our mark. Eight are a mean of 0.7 eV (130%) from measured ones, which is worse than guessing no change. SrRuO₃'s screening length on BaTiO₃ is 2.1 and 3.4 times two measured ones. An electrode twice as thick moved two stacks' changes by 0.05 eV (14 and 10%). Faces of nearly the same energy can have very different barriers, and the search can miss a lower one. Between HfO₂, Hf₀.₅Zr₀.₅O₂ and ZrO₂ on one electrode, beyond the usual shift between those films, 30% of the barriers differed by over 0.25 eV (14% of their mean), and the worst by 2.5 eV, which can reverse the change on switching. So such a difference may come from the face that was found, and not from the film or electrode.", "numerical_checks": "The relaxation took 6 DFT points, and left a largest force of 0.026 eV/Å. With the faces' tails fitted, r²SCAN+rVV10's voltage across the film, as the top's barrier less the bottom's, is 0.80 V, where a plain line gives 0.39. A single point with spin ended with no moment over 0.05 µB. A finer k-mesh moves PBEsol's barriers by up to 0.008 eV (0.2% of its gap), and the voltage across the film from 0.756 to 0.766 V (by 1%).", "the_film's_bulk": {"lattice": "stress-free", "atoms_in_its_cell": 12, "that_cell's_r²SCAN+rVV10_edges_A": [5.245, 5.035, 5.057], "angles_deg": [90.0, 90.0, 90.0], "gaps_eV": {"r²SCAN+rVV10": 4.59, "PBEsol": 4.03, "LDA": 3.97, "RPBE": 4.14, "TASK": 5.33, "HSE06": 5.75}, "the_polar_phase's_r²SCAN+rVV10_polarisation_across_the_film_uC_per_cm2": 54.7, "its_PBEsol_optical_permittivity": 5.22}, "the_electrodes": {"crystal": "AlB₂-type ZrB₂", "face": "B-ended ZrB₂(0001)", "r²SCAN+rVV10_bulk_a_b_c_A": [3.165, 3.165, 3.546], "principal_strains_to_fit_the_film_percent": [-4.3, -4.6], "atomic_planes": 7, "atoms_in_its_first_plane": {"B": 20}}, "on_switching": {"about": "The downward state is the upward one inverted. Each polarity has its own lowest interfaces, so these include any change in their bonding or registry, which a real electrode may not follow. The effective screening length is ε₀ times the barrier's change over the displacement field's, and is negative where that bonding outweighs the imperfect screening.", "either_electrode": {"electron_barrier_with_the_polarisation_pointing_away_less_towards_it_eV": {"r²SCAN+rVV10": -0.8, "PBEsol": -0.76, "LDA": -0.75, "RPBE": -0.78, "TASK": -0.86, "the_methods_agree_in_sign": "yes", "PBEsol_on_a_finer_k-mesh": -0.77}, "r²SCAN+rVV10_effective_screening_length_A": -0.054}}, "polarised_upwards": {"outcome": "It stays polar, with 115% of the bulk's polarisation across its middle.", "between_the_outermost_cation_planes_A": 17.52, "barriers_at_the_bottom_and_top_eV": {"HSE06's edges on r²SCAN+rVV10's line-up": {"for_electrons": [2.27, 3.06], "for_holes": [3.55, 2.75]}, "r²SCAN+rVV10": {"for_electrons": [1.84, 2.64], "for_holes": [2.81, 2.02]}, "PBEsol": {"for_electrons": [1.59, 2.34], "for_holes": [2.5, 1.74]}, "LDA": {"for_electrons": [1.53, 2.29], "for_holes": [2.5, 1.75]}, "RPBE": {"for_electrons": [1.65, 2.43], "for_holes": [2.55, 1.77]}, "TASK": {"for_electrons": [2.22, 3.09], "for_holes": [3.16, 2.3]}, "PBEsol_on_a_finer_k-mesh": {"for_electrons": [1.59, 2.35], "for_holes": [2.5, 1.74]}}, "upward_field_in_the_film_MV_per_cm": {"r²SCAN+rVV10": 4.5, "PBEsol": 4.3, "LDA": 4.3, "RPBE": 4.4, "TASK": 4.9}, "r²SCAN+rVV10_in_the_middle": {"upward_polarisation_of_its_structure_at_no_field_uC_per_cm2": 62.8, "upward_displacement_field_uC_per_cm2": 64.9, "strain_across_the_film_percent": -0.6}, "r²SCAN+rVV10_cation_planes_from_the_bottom": {"height_A": [0.0, 2.51, 5.04, 7.56, 10.08, 12.58, 15.04, 17.52], "cations'_offset_above_their_layer's_anions_A": [null, 0.31, 0.33, 0.33, 0.34, 0.35, 0.33, null], "that_offset_in_the_bulk_A": [0.29, 0.29, 0.29, 0.29, 0.29, 0.29, 0.29, 0.29], "states_at_the_Fermi_level_per_eV_and_cation": [0.048, 0.0016, 8.6e-05, 1e-05, 1.4e-05, 0.00017, 0.0018, 0.044], "nearest_phase_of_each_pair_of_neighbouring_layers": ["polar upwards", "polar upwards", "polar upwards", "polar upwards", "polar upwards", "polar upwards", "polar upwards, but distorted"], "cations'_mean_Bader_charge_e": [2.54, 2.67, 2.67, 2.67, 2.67, 2.67, 2.67, 2.47]}, "r²SCAN+rVV10_interfaces": {"bottom": {"outermost_cations_to_the_electrode's_first_plane_A": 2.44, "that_plane's_buckling_A": 0.43, "outermost_non-metals'_heights_beyond_those_cations_A": {"O": [1.14, 1.16, 1.18, 1.23, 1.23, 1.37]}, "contacts_from_the_film_to_the_electrode": [{"pair": "O–B", "per_nm2": 15.1, "shortest_and_mean_A": [1.47, 1.52]}, {"pair": "Hf–B", "per_nm2": 11.4, "shortest_and_mean_A": [2.45, 2.84]}, {"pair": "Zr–B", "per_nm2": 12.6, "shortest_and_mean_A": [2.45, 2.77]}, {"pair": "Zr–Zr", "per_nm2": 1.3, "shortest_and_mean_A": [4.15, 4.15]}], "Bader_charge_of_the_electrode's_nearer_half_e_per_nm2": 5.06, "outermost_non-metals'_mean_Bader_charges_e": {"O": -1.57}, "search": "PET-MAD relaxed 192 structures, and DFT tried 4. In J/m² over the chosen one they had 0.02, 0.00, 0.02, 0.08 in r²SCAN+rVV10, roughly, and -0.07, 0.00, 0.02, 0.04 on PET-MAD."}, "top": {"outermost_cations_to_the_electrode's_first_plane_A": 2.16, "that_plane's_buckling_A": 0.32, "outermost_non-metals'_heights_beyond_those_cations_A": {"O": [-0.55, -0.52, 0.41, 0.44, 0.77, 0.84]}, "contacts_from_the_film_to_the_electrode": [{"pair": "O–B", "per_nm2": 7.6, "shortest_and_mean_A": [1.54, 1.57]}, {"pair": "Hf–B", "per_nm2": 17.7, "shortest_and_mean_A": [2.41, 2.67]}, {"pair": "Zr–B", "per_nm2": 16.4, "shortest_and_mean_A": [2.45, 2.7]}, {"pair": "Hf–Zr", "per_nm2": 3.8, "shortest_and_mean_A": [3.78, 4.01]}, {"pair": "Zr–Zr", "per_nm2": 2.5, "shortest_and_mean_A": [3.79, 3.96]}], "the_film_is_reconstructed_here": "Its atoms under the outermost cations lie up to 1.0 Å from the bulk's sites.", "Bader_charge_of_the_electrode's_nearer_half_e_per_nm2": -0.82, "outermost_non-metals'_mean_Bader_charges_e": {"O": -1.4}, "search": "PET-MAD relaxed 192 structures, and DFT tried 4. In J/m² over the chosen one they had 0.00, 0.03, 0.06, 0.41 in r²SCAN+rVV10, roughly, and 0.00, 0.03, 0.07, 0.19 on PET-MAD."}}, "r²SCAN+rVV10_structure": {"formula": "O96Hf24Zr54B80", "cell_A": [[5.245, 0.0, 0.0], [0.005, 15.105, 0.0], [0.946, -0.961, 33.008]], "only_these_atoms_are_printed": "those from 0.7 Å inside the outermost cations' planes to 3.7 Å outside", "atoms_x_y_z_A": "B 2.84 12.61 -2.65; B 3.73 11.13 -2.57; B 0.25 11.13 -2.54; B 1.12 9.59 -2.51; B 2.87 9.61 -2.51; B 2.82 6.60 -2.46; B 3.74 14.01 -2.46; B 1.15 6.54 -2.45; B 0.28 14.15 -2.45; B 0.25 8.05 -2.44; B 1.17 12.63 -2.44; B 3.74 8.07 -2.42; B 0.27 5.06 -2.42; B 1.06 0.56 -2.41; B 3.72 2.00 -2.39; B 2.83 3.51 -2.37; B 1.05 3.54 -2.34; B 0.19 2.05 -2.34; B 3.75 5.13 -2.32; B 2.79 0.54 -2.22; O 4.59 11.21 -1.37; O 0.75 8.84 -1.23; O 3.36 9.00 -1.23; O 0.67 13.34 -1.18; O 3.33 14.64 -1.16; O 3.30 4.31 -1.14; Zr 2.51 2.54 -0.14; Hf 5.16 0.02 -0.07; Zr 2.51 12.73 -0.06; Hf 5.07 4.97 -0.01; Zr 2.38 7.60 0.04; Hf 5.01 10.03 0.24; O 0.67 6.65 0.68; O 4.63 5.85 16.97; O 2.00 6.80 17.00; Zr 2.61 0.20 17.25; Hf 0.10 12.68 17.47; Zr 2.80 5.06 17.53; Hf 0.18 7.57 17.54; Zr 2.70 9.84 17.65; Hf 0.07 2.82 17.69; O 1.90 11.75 17.93; O 4.48 0.94 17.97; O 4.40 11.00 18.29; O 1.78 1.76 18.37; B 2.01 11.66 19.47; B 4.62 1.08 19.50; B 4.74 10.07 19.54; B 2.12 2.66 19.59; B 3.79 8.57 19.60; B 3.84 11.70 19.61; B 1.16 4.16 19.61; B 1.21 1.04 19.66; B 4.65 4.17 19.66; B 2.02 8.55 19.67; B 2.06 14.62 19.72; B 4.68 13.22 19.76; B 3.75 14.63 19.76; B 1.14 7.09 19.78; B 1.13 13.22 19.78; B 4.67 7.10 19.79; B 1.19 10.04 19.79; B 3.76 5.63 19.79; B 3.82 2.68 19.80; B 2.05 5.63 19.80"}}, "run_times": ["r²SCAN+rVV10 relaxation of the film's bulk crystal in VASP (12 atoms): 974 s on 32 vCPUs (AMD EPYC).", "r²SCAN+rVV10, PBEsol, LDA, RPBE, TASK band edges of the film's bulk crystal in VASP (12 atoms): 110 s on 32 vCPUs (AMD EPYC).", "HSE06 band edges of the film's bulk crystal in VASP (12 atoms): 2,856 s on 32 vCPUs (AMD EPYC).", "r²SCAN+rVV10 Berry phases and PBEsol optical permittivity of the film's bulk crystal in VASP (12 atoms): 1,084 s on 32 vCPUs (AMD EPYC).", "r²SCAN+rVV10 relaxation of an electrode's bulk crystal in VASP (3 atoms): 338 s on 16 vCPUs (AMD EPYC).", "search for an interface's structure with the learned potential PET-MAD, 2 runs (182 atoms): 913 to 1,188 s each on 32 vCPUs (AMD EPYC, Intel Xeon).", "first relaxation of a capacitor with the learned potential PET-MAD, 8 runs (218 to 254 atoms): 14 to 52 s each on 8 vCPUs (AMD EPYC, Intel Xeon).", "r²SCAN+rVV10 relaxation of a capacitor in VASP, with steps from PET-MAD, 8 runs (218 to 254 atoms): 1,882 to 4,287 s each on 32 vCPUs (AMD EPYC, Intel Xeon).", "r²SCAN+rVV10 single point of a capacitor in VASP, with Bader charges by critic2 (254 atoms): 1,868 s on 32 vCPUs (Intel Xeon).", "PBEsol, LDA, RPBE single points of a capacitor in VASP (254 atoms): 2,616 s on 32 vCPUs (AMD EPYC).", "PBEsol single point of a capacitor in VASP (254 atoms): 2,602 s on 32 vCPUs (Intel Xeon).", "r²SCAN+rVV10 single point of a capacitor with spin in VASP (254 atoms): 3,884 s on 32 vCPUs (Intel Xeon).", "TASK single point of a capacitor in VASP (254 atoms): 1,504 s on 32 vCPUs (AMD EPYC).", "r²SCAN+rVV10 band edges and Berry phase of a crystal that repeats the film's middle in VASP (12 atoms): 76 s on 32 vCPUs (AMD EPYC)."]}